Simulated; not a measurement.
{"formula": "CsNaSiF6", "space_group": "P312", "property": "refractive index and optical absorption", "method": {"name": "r²SCAN by independent particles, moved to HSE06's gap, without excitons, local fields, phonons or spin–orbit coupling", "program": "dft", "known_error": "In our tests on 54 crystals with direct gaps over 1.2 eV, it missed the refractive index measured below the gap by 3% on average, while Abbe numbers were about a quarter too high, and absorption near the edge was often only half the measured."}, "notes": ["The onsets rest on HSE06's gap, which is too narrow in such halides, and leave out excitons, which lower a real edge and so take back part of that error. In our tests on five, that gap lay from 1.5 eV under the measured edge of absorption to 0.3 above it.", "The remaining notes are on the crystal's structure and ground state.", "The gap of a halide in r²SCAN is typically 25 to 35% too narrow, by our tests."], "structure": {"cell": {"a": 5.515, "c": 6.138}, "sites": [["Cs", "1a", 0, 0, 0], ["Na", "1d", "1/3", "2/3", 0.5], ["Si", "1f", "2/3", "1/3", 0.5], ["F", "6l", 0.4194, 0.0772, 0.6595]], "relaxed_in": "r²SCAN", "starting_structure": "a calculated one from the Alexandria database"}, "values": {"refractive_index_at_long_wavelengths": 1.34, "electronic_permittivity": 1.81, "refractive_index_at_589_nm": 1.35, "birefringence_at_long_wavelengths": 0.0, "birefringence_at_589_nm": 0.001, "abbe_number": 110, "onset_of_direct_absorption_at_1_per_μm_eV": 9.46, "onset_above_band_gap_eV": 0.73, "onset_of_direct_absorption_at_10_per_μm_eV": 10.11, "direct_absorption_at_589_nm_per_μm": 0, "efficiency_of_an_ideal_solar_cell_0.5_μm_thick_by_direct_absorption_percent": 0.0}, "ground_state": {"method": "r²SCAN", "program": "dft", "energy_above_hull_meV_per_atom": 29, "magnetic_order": "none"}, "notes_on_the_results": {"notes": ["Every transition is moved up by 1.24 eV, which makes the least direct gap 8.73 eV, as in HSE06. That is also its band gap.", "The transition across r²SCAN's least direct gap, at Γ, is weak: its Kane energy 2|p|²/m is 0.07 eV, as a mean over polarisations (0.00 across c and 0.21 along c). The first transition at that point whose mean Kane energy is 1 eV or more lies 0.74 eV higher.", "Direct absorption that is under 1 per μm, but can still matter in a thick piece, begins at the least direct gap of 8.73 eV.", "The polarisations' onsets lie close together: their spread, from where one reaches 1 per μm to where all do, is 0.02 eV.", "Up to 16 eV, the mean ε₂, smoothed by 0.1 eV, has peaks of 0.35 at 10.3 eV, 1.6 at 12.1 eV, 1.6 at 14.6 eV and 2.0 at 15.6 eV."]}, "run_times": {"this_property": ["HSE06 single point with band energies (9 atoms, 48 k-points, bands at 3 k-points): 13 s on 16 vCPUs (Intel Xeon).", "r²SCAN single point with independent-particle optics (9 atoms, 5×5×5 k-mesh, 70 bands, k·p interpolation between the k-points): 29 s on 4 vCPUs (Intel Xeon).", "r²SCAN single point with independent-particle optics (9 atoms, 5×5×5 k-mesh, 1 k-point for the optics, 24 empty bands): 13 s on 4 vCPUs (Intel Xeon).", "Together these used 6.3 vCPU-minutes."]}}